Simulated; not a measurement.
{"formula": "Pd2MnIn", "space_group": "Fm-3m", "property": "vacancy", "of": {"defect": "In vacancy", "charge": 0}, "method": {"name": "r²SCAN supercell, relaxed in a fixed cell", "program": "dft", "known_error": "In 25 pure metals the vacancy's energy was 0.3 eV from the measured one on average and up to 1.1 eV off; no alloy or metallic compound was checked, and of magnetic compounds only two oxides, whose O vacancies were 0.3 and 0.9 eV too high."}, "notes": ["It is in a ferromagnetic supercell of 64 atoms that repeats every 11.0 Å.", "In the compound the chemical potential of In is at most its element's, and wherever it is lower, the vacancy costs less by as much.", "The remaining notes are on the crystal's structure and ground state.", "r²SCAN can give a metal moments that are too large, or that the real one lacks, and can choose the wrong order."], "caution": "Some of these results are doubtful; see the notes after them.", "values": {"formation_energy_with_its_atom_put_in_its_element_eV": 2.43, "the_same_with_no_atom_moved_eV": 2.58, "element_as": "tetragonal In (space group I4/mmm)", "change_of_net_moment_muB": 0.7}, "structure": {"cell": {"a": 6.376}, "sites": [["Pd", "8c", 0.25, 0.25, 0.25], ["Mn", "4a", 0, 0, 0], ["In", "4b", 0.5, 0.5, 0.5]], "relaxed_in": "r²SCAN", "starting_structure": "a calculated one from the Materials Project"}, "ground_state": {"method": "r²SCAN", "program": "dft", "energy_above_hull_meV_per_atom": 0, "magnetic_order": "ferromagnetic", "kind_of_order_is_decided_in_this_method": false}, "notes_on_the_results": {"notes": ["The energy with no atom moved is rough, since it adds the gain by relaxing as found on the relaxation's coarser k-points.", "Relaxing moves the nearest atoms: 8 Pd by 0.12 Å inwards; 6 Mn by 0.01 Å inwards.", "The final run's finer k-points lowered the vacancy's energy by 0.09 eV, which is included. A learned potential (PET-OMat) gave DFT its first guess, and found no other low minimum by pushing the atoms around this vacancy.", "The remaining notes are on the crystal's structure and ground state.", "The magnetic order is undecided, since the lowest states are too close to rank with confidence."]}, "run_times": {"this_property": ["The learned potential PET-OMat, relaxations of a supercell with a vacancy (63 atoms, 1 defect position): 27 s on 16 vCPUs (AMD EPYC).", "r²SCAN relaxation in a fixed cell, 2 runs (3×3×3 k-mesh, spin-polarised): 2.1 min (64 atoms, 3 steps) and 2.3 min (63 atoms, 5 steps) on 4 vCPUs (Intel Xeon 6975P-C).", "r²SCAN single point, 3 runs (spin-polarised): from 4 s (4 atoms, 432 k-points) to 1.8 min (63 atoms, 3×3×3 k-mesh) on 4 vCPUs, summing to 2.1 min.", "r²SCAN single point (63 atoms, 6×6×6 k-mesh, spin-polarised): 64 s on 16 vCPUs (AMD EPYC 9R45).", "Together these used 50 vCPU-minutes.", "Its runs, timed or not, include those on the perfect crystal, but not any shared ones behind its element's energy."]}}